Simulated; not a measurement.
{"formula": "C20H22Br2I2N8O4S2", "space_group": "P-1", "property": "spin–orbit splittings at the band edges", "method": {"name": "r²SCAN with spin–orbit coupling", "program": "dft", "known_error": "In our tests on 11 semiconductors with no atom heavier than tellurium, r²SCAN's split-off energies were typically 5% under the measured ones (in Carrier and Wei, arXiv:cond-mat/0403409), while its gaps are usually too narrow, and its spin splittings have had only one test against measurement (Sakano et al., arXiv:1205.3005)."}, "notes": ["The bands, and so the gap, were made self-consistent with spin–orbit coupling, with no atom moved.", "The crystal has an inversion, which with time reversal keeps every level twofold, so no band's spins are split.", "Coordinates of k are in the reciprocal axes of the conventional cell.", "The remaining notes are on the crystal's structure and ground state.", "In a crystal of molecules, the gap in r²SCAN+rVV10 was typically 35 to 45% narrower than by G₀W₀ in our tests.", "With spin–orbit coupling a gap in r²SCAN+rVV10 is usually too narrow, so it needn't be nearer the real one than the gap without."], "values": {"r²SCAN_gap_without_the_coupling_eV": 2.47, "r²SCAN_gap_with_the_coupling_eV": 2.26, "valence_top_at": "zone-boundary point k = (0.5, 0, 0)", "conduction_bottom_at": "zone-boundary point k = (0, 0.5, −0.5)", "valence_spin_splitting_meV": 0, "valence_spin_splitting_coefficient_α_eV_Å": 0, "conduction_spin_splitting_meV": 0, "conduction_spin_splitting_coefficient_α_eV_Å": 0}, "structure": {"cell": {"a": 5.666, "b": 11.58, "c": 12.349, "alpha": 117.3, "beta": 92.01, "gamma": 104.48}, "sites": [["C", "2i", 0.0088, 0.2851, 0.019], ["C", "2i", 0.0133, 0.7466, 0.105], ["C", "2i", 0.173, 0.6965, 0.1443], ["C", "2i", 0.2299, 0.263, 0.3392], ["C", "2i", 0.2649, 0.5913, 0.9415], ["C", "2i", 0.2705, 0.593, 0.6163], ["C", "2i", 0.3023, 0.3575, 0.2979], ["C", "2i", 0.3433, 0.684, 0.5716], ["C", "2i", 0.4079, 0.2446, 0.4043], ["C", "2i", 0.448, 0.5724, 0.6804], ["H", "2i", 0.0881, 0.1917, 0.8322], ["H", "2i", 0.0369, 0.2054, 0.3219], ["H", "2i", 0.1295, 0.2458, 0.0543], ["H", "2i", 0.0783, 0.5359, 0.6006], ["H", "2i", 0.1471, 0.0978, 0.4265], ["H", "2i", 0.1646, 0.3789, 0.2525], ["H", "2i", 0.2071, 0.711, 0.237], ["H", "2i", 0.21, 0.6983, 0.5173], ["H", "2i", 0.3789, 0.2024, 0.548], ["H", "2i", 0.411, 0.5785, 0.0901], ["H", "2i", 0.4355, 0.0795, 0.4214], ["O", "2i", 0.1, 0.3692, 0.6664], ["O", "2i", 0.4679, 0.632, 0.309], ["N", "2i", 0.11, 0.6388, 0.9002], ["N", "2i", 0.2949, 0.6208, 0.063], ["N", "2i", 0.335, 0.1496, 0.4522], ["N", "2i", 0.3997, 0.5145, 0.8732], ["S", "2i", 0.3548, 0.4452, 0.7251], ["I", "2i", 0.4128, 0.0036, 0.8955], ["Br", "2i", 0.2705, 0.0226, 0.6487]], "relaxed_in": "r²SCAN+rVV10", "starting_structure": "a measured one from the Crystallography Open Database"}, "ground_state": {"method": "r²SCAN+rVV10", "program": "dft", "energy_above_hull_meV_per_atom": 239, "magnetic_order": "none"}, "notes_on_the_results": {"notes": ["Without the coupling, neither edge is a threefold level that lies clear of the other bands, so no split-off energy is given."]}, "run_times": {"this_property": ["r²SCAN single point, 2 runs (60 atoms): 9 s (16 k-points) and 37 s (60 k-points) on 16 vCPUs (Intel Xeon).", "r²SCAN single point with band energies, 2 runs (60 atoms, 16 k-points): 12 s (bands at 29 k-points) and 43 s (bands at 81 k-points) on 16 vCPUs.", "r²SCAN+SOC single point with band energies (60 atoms, 16 k-points, with a search for the band edges over many further k-points): 39 s on 16 vCPUs (Intel Xeon).", "Together these used 37 vCPU-minutes."]}}